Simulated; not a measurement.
{"formula": "FeWO4Cl", "space_group": "P4/nmm", "property": "band gap", "method": {"name": "HSE06, without phonons or spin–orbit coupling, but for the values that name the coupling", "program": "dft", "known_error": "In our tests on 44 magnetic insulators of 3d metals, HSE06 missed the measured gap, mostly an edge of absorption, by 0.7 eV on average, and was usually too wide."}, "notes": ["Whether the gap is direct is judged in the zone of the magnetic cell, which is twice as large as the crystal's primitive cell and folds its bands.", "Excitations within a partly filled d shell can absorb light far below this gap.", "That is with the moments along c, and is only an estimate, since a magnet's band edges may be other states in the two methods.", "The remaining notes are on the crystal's structure and ground state.", "r²SCAN+U+rVV10 can choose the wrong magnetic order, or give one to a crystal that really has none."], "caution": "The crystal's structure or ground state is in some doubt; see the notes after the results.", "structure": {"origin_choice": 2, "cell": {"a": 6.731, "c": 5.054}, "sites": [["Fe", "2c", 0.25, 0.25, 0.2647], ["W", "2a", 0.75, 0.25, 0], ["O", "8i", 0.25, 0.5374, 0.2076], ["Cl", "2c", 0.25, 0.25, 0.7144]], "relaxed_in": "r²SCAN+U+rVV10 (U = 2.5 eV on Fe and 3 eV on W)", "starting_structure": "a calculated one from the Materials Project"}, "values": {"band_gap_eV": 3.61, "gap_type": "indirect", "least_direct_gap_eV": 3.65, "band_gap_with_spin_orbit_eV": 3.58, "sizes_of_the_largest_moments_within_atomic_spheres_μB": {"Fe": 3.98, "Cl": 0.1}}, "ground_state": {"method": "r²SCAN+U+rVV10", "program": "dft", "energy_above_hull_meV_per_atom": 53, "band_gap_eV": 2.71, "band_gap_with_spin_orbit_eV": 2.68, "magnetic_order": "antiferromagnetic"}, "notes_on_the_results": {"notes": ["The gap with spin–orbit coupling is HSE06's, less the 0.03 eV that the coupling takes from the gap in r²SCAN+U+rVV10 on this structure.", "The remaining notes are on the crystal's structure and ground state.", "The crystal's strongest bonds, judged by their lengths, formed layers before its relaxation, and now form a three-dimensional network."]}, "run_times": {"this_property": ["HSE06 single point with band energies (28 atoms, 16 k-points, bands at 5 k-points, spin-polarised): 1.8 min on 16 vCPUs (AMD EPYC)."]}}